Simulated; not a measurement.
{"formula": "Ag2Ga6Al", "space_group": "P-6m2", "property": "electric field gradients and quadrupole couplings", "method": {"name": "r²SCAN", "program": "dft", "known_error": "In our tests on 74 crystals, 83 quadrupole couplings of various elements lay typically 10% from the measured ones, and within 25% four times in five, though small ones can be far off."}, "notes": ["The gradients are for atoms at rest. Vzz is the tensor's principal value of largest size. A coupling is the size of eQVzz/h, for the isotope's tabulated quadrupole moment Q (Stone, IAEA, INDC(NDS)-0833, 2021). A site's number counts its element's sites in the structure's order."], "caution": "Some of these results are doubtful; see the notes after them.", "values": {"sites": {"Ag": {"Vzz_1e21_V_per_m2": 3.3, "asymmetry": 0.0}, "Ga1": {"Vzz_1e21_V_per_m2": -0.96, "asymmetry": 0.0, "isotope": "69Ga", "quadrupole_coupling_size_MHz": 3.96, "highest_NQR_line_MHz": 1.98}, "Ga2": {"Vzz_1e21_V_per_m2": -0.76, "asymmetry": 0.0, "isotope": "69Ga", "quadrupole_coupling_size_MHz": 3.14, "highest_NQR_line_MHz": 1.57}, "Ga3": {"Vzz_1e21_V_per_m2": -2.68, "asymmetry": 0.0, "isotope": "69Ga", "quadrupole_coupling_size_MHz": 11.1, "highest_NQR_line_MHz": 5.55}, "Al": {"Vzz_1e21_V_per_m2": 1.1, "asymmetry": 0.0, "Vzz_axis": "along c", "isotope": "27Al", "quadrupole_coupling_size_MHz": 3.9, "highest_NQR_line_MHz": 1.17}}}, "structure": {"cell": {"a": 2.891, "c": 21.63}, "sites": [["Ag", "2g", 0, 0, 0.3317], ["Ga", "2g", 0, 0, 0.1094], ["Ga", "2h", "1/3", "2/3", 0.2216], ["Ga", "2h", "1/3", "2/3", 0.4394], ["Al", "1c", "1/3", "2/3", 0]], "relaxed_in": "r²SCAN", "starting_structure": "a calculated one from the Alexandria database"}, "ground_state": {"method": "r²SCAN", "program": "dft", "energy_above_hull_meV_per_atom": 130, "magnetic_order": "none"}, "notes_on_the_results": {"notes": ["By Löwdin's projections, Al's p orbital along the axis of Vzz holds 0.59 electrons, and the two across it 0.65 each on average. These counts move charge from anions to cations, so they compare only between sites with like neighbours, and to about 0.03 electron. In our tests an imbalance of under 0.2 electron followed the gradient poorly.", "At Ag, Ga1, Ga2 and Ga3, a coarser mesh of k-points may change the gradient by up to a quarter, or by 0.04 × 10²¹ V/m² where it is small."]}, "run_times": {"this_property": ["r²SCAN single point with electric field gradients (9 atoms, 3,136 k-points): 26 s on 16 vCPUs (Intel Xeon).", "r²SCAN single point with electric field gradients (9 atoms, 1,452 k-points): 36 s on 4 vCPUs (Intel Xeon).", "r²SCAN single point (9 atoms, 867 k-points): 25 s on 4 vCPUs (Intel Xeon).", "Together these used 11 vCPU-minutes."]}}